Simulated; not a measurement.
{"formula": "MnCl2", "space_group": "R-3m", "property": "relaxed structure and ground state", "method": {"name": "BEEF-vdW", "program": "VASP 6.6.1", "in_general": "The crystal is relaxed with density functional theory in VASP, a plane-wave PAW code, using BEEF-vdW, a nonlocal van der Waals functional that was trained on molecules, solids and surfaces, with spin. DFT starts from a learned potential's guess (PET-MAD or PET-OMat) where that lies near the starting structure, and from the starting structure too where the guess goes far. A few collinear magnetic orders are tried wherever a moment survives, and the relaxation keeps the starting symmetry unless such an order lowers it. All this is at 0 K, for perfectly ordered crystals, without zero-point energy, spin–orbit coupling or a Hubbard U. VASP gives the energies, forces and stresses, and our own optimiser moves the atoms and the cell, with the stress corrected for the finite cutoff."}, "caution": "Some of these results are doubtful; see the notes after them.", "values": {"volume_Å3_per_atom": 24.94, "density_g_per_cm3": 2.79, "formation_energy_eV_per_atom": -1.352, "band_gap_eV": 2.55, "least_direct_gap_eV": 2.55, "magnetic_order": "antiferromagnetic", "net_spin_moment_μB_per_formula_unit": 0.0, "largest_atomic_spin_moment_μB": 4.44}, "structure": {"cell": {"a": 3.753, "c": 18.398}, "sites": [["Mn", "3a", 0, 0, 0], ["Cl", "6c", 0, 0, 0.2575]], "relaxed_in": "BEEF-vdW", "starting_structure": "a calculated one from the Alexandria database", "before_relaxation": {"space_group": "R-3m", "cell": {"a": 3.71, "c": 19.604}, "sites": [["Mn", "3a", 0, 0, 0], ["Cl", "6c", 0, 0, 0.263]]}}, "notes_on_the_results": {"notes": ["Relaxed MnCl₂: space group R-3m, 3 atoms in the primitive cell, 24.94 Å³ per atom, 2.79 g/cm³", "Neighbours: Mn has 6 Cl at 2.58 Å [MnCl₆ octahedron, angles 87 to 93°]. Cl has 3 Mn at 2.58 Å. The shortest Mn–Mn distance is 3.75 Å.", "The strongest bonds, judged by their lengths, form layers, and the shortest contact between those is Cl–Cl at 3.98 Å.", "Formation energy: −1.352 eV per atom, from α-Mn (space group I-43m, taken as ferrimagnetic, unlike the real metal) and Cl₂ molecules.", "Magnetism: antiferromagnetic, with no net moment. Spins are opposed in 2/3 of the Mn–Mn pairs at 3.75 Å. The spins form (110) layers 1.9 Å apart, two up and two down. The moments within atomic spheres, whose radii are about 0.4 of each atom's shortest bond and so grow with it, are Mn ±4.44 μB.", "This is the lowest state found from six collinear starts. On the structure relaxed from parallel spins, rougher runs with fewer k-points give the states these energies in meV per Mn, by the share of Mn–Mn pairs that are opposed: this order (2/3 at 3.76 Å, 1/3 at 6.49 Å and 1/3 at 6.52 Å), −8.6; 2/3 at 3.76 Å, 2/3 at 6.49 Å and 1/3 at 6.52 Å, −8.4; 2/3 at 3.76 Å, 1/3 at 6.49 Å and 2/3 at 6.52 Å, −7.7; 2/3 at 3.76 Å, 2/3 at 6.49 Å and 2/3 at 6.52 Å, −7.5; parallel, 0. With each relaxed and with the full k-points, this state lies 8.9 meV per Mn below parallel spins. The list leaves out further states, from −0.7 up.", "This order shifts atoms by up to 0.02 Å, which is averaged out in the structure above.", "Band gap (BEEF-vdW): 2.55 eV, direct. That is in the zone of the magnetic cell, which is 4 times as large as the crystal's primitive cell and folds its bands."]}, "run_times": {"this_calculation": ["The learned potential PET-OMat, first guess at the structure, which DFT may not use (3 atoms): 12 s on 4 vCPUs (AMD EPYC).", "VASP, BEEF-vdW single point, 9 runs (spin-polarised, light settings): from 19 s (3 atoms, 98 k-points) to 94 s (12 atoms, 16 k-points) on 16 vCPUs, summing to 6.5 min.", "The learned potential PET-OMat, finite-difference Hessian to precondition DFT's relaxation, 5 runs: from 9 s (3 atoms) to 12 s (12 atoms) on 4 vCPUs (AMD EPYC), summing to 54 s.", "VASP, BEEF-vdW relaxation, 5 runs (spin-polarised): from 48 s (3 atoms, 64 k-points, 3 steps) to 13 min (12 atoms, 64 k-points, 3 steps) on 16 vCPUs, summing to 23 min.", "VASP, BEEF-vdW single point with band energies (12 atoms, 64 k-points, bands at 121 k-points, spin-polarised): 16 min on 16 vCPUs (AMD EPYC).", "Together these used 12 vCPU-hours."]}}